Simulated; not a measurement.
{"formula": "Pu2O5", "space_group": "C2/c", "property": "electric field gradients and quadrupole couplings", "method": {"name": "r²SCAN+U (U = 1 eV on Pu)", "program": "dft", "known_error": "In our tests on 74 crystals, none a known magnet or with a U, 83 quadrupole couplings lay typically 10% from the measured ones, but small ones can be far off, and in four salts with nearly degenerate d orbitals Fe's Mössbauer splittings were mostly 1.6 to 3 times too large."}, "notes": ["The gradients are for atoms at rest. Vzz is the tensor's principal value of largest size. A coupling is the size of eQVzz/h, for the isotope's tabulated quadrupole moment Q (Stone, IAEA, INDC(NDS)-0833, 2021). A site's number counts its element's sites in the structure's order.", "Spin–orbit coupling is left out, which can move the gradients at and beside Pu. In our tests it moved some heavy elements' by next to nothing, and Bi's in Bi₂Se₃ by over half.", "The remaining notes are on the crystal's structure and ground state.", "r²SCAN+U can choose the wrong magnetic order, or give one to a crystal that really has none."], "caution": "Some of these results are doubtful; see the notes after them.", "values": {"sites": {"Pu1": {"Vzz_1e21_V_per_m2": null}, "Pu2": {"Vzz_1e21_V_per_m2": null}, "O1": {"Vzz_1e21_V_per_m2": 1.78, "asymmetry": 0.21, "Vzz_axis": "along c", "isotope": "17O", "quadrupole_coupling_size_MHz": 1.1, "highest_NQR_line_MHz": 0.328}, "O2": {"Vzz_1e21_V_per_m2": 4.0, "asymmetry": 0.52, "Vzz_axis": "along b (towards a neighbouring Pu)", "isotope": "17O", "quadrupole_coupling_size_MHz": 2.47, "highest_NQR_line_MHz": 0.708}, "O3": {"Vzz_1e21_V_per_m2": 5.41, "asymmetry": 0.05, "Vzz_axis": "towards a neighbouring Pu", "isotope": "17O", "quadrupole_coupling_size_MHz": 3.35, "highest_NQR_line_MHz": 1.0}}}, "structure": {"cell": {"a": 9.28, "b": 6.547, "c": 8.208, "beta": 115.41}, "sites": [["Pu", "4a", 0, 0, 0], ["Pu", "4e", 0, 0.4575, 0.25], ["O", "4e", 0, 0.0926, 0.25], ["O", "8f", 0.0105, 0.2938, 0.9711], ["O", "8f", 0.2191, 0.4615, 0.3551]], "relaxed_in": "r²SCAN+U (U = 1 eV on Pu)", "starting_structure": "a guess, made by putting other elements into another crystal's structure, and relaxing or resizing it with learned potentials"}, "ground_state": {"method": "r²SCAN+U", "program": "dft", "energy_above_hull_meV_per_atom": 89, "magnetic_order": "antiferromagnetic"}, "notes_on_the_results": {"notes": ["In 10²¹ V/m², Vzz comes out as −55.9 (asymmetry 0.32) at Pu1 and +55.8 (asymmetry 0.06) at Pu2. That isn't given as a value, since the f shell may be partly filled, and this calculation can't be relied on for which of its orbitals are filled.", "By Löwdin's projections, O1's p orbital along the axis of Vzz holds 1.53 electrons, and the two across it 1.61 each on average; O2's p orbital along the axis of Vzz holds 1.46 electrons, and the two across it 1.61 each on average; O3's p orbital along the axis of Vzz holds 1.43 electrons, and the two across it 1.58 each on average. These counts move charge from anions to cations, so they compare only between sites with like neighbours, and to about 0.03 electron. In our tests an imbalance of under 0.2 electron followed the gradient poorly.", "The gradients are those of the magnetic state, whose order, uneven filling of the orbitals or slight distortion can give a site a gradient or an asymmetry that the structure's symmetry forbids. Where it makes a site's atoms differ, the largest is given. Vzz runs from +5.13 to +5.41 at O3. An NQR line leaves out the hyperfine field of that order, which would split it.", "The remaining notes are on the crystal's structure and ground state.", "The ground state's moments on plutonium are the spins alone, without the orbital moments that spin–orbit coupling brings. The real moments on plutonium, and their order, may be quite different, or they may vanish.", "The electrons with a U may settle in several states, and this is the lowest that a search found in this cell."]}, "run_times": {"this_property": ["r²SCAN+U single point with electric field gradients (28 atoms, 120 k-points, spin-polarised): 7.0 min on 16 vCPUs (Intel Xeon).", "r²SCAN+U single point (28 atoms, 120 k-points, spin-polarised): 3.1 min on 16 vCPUs (AMD EPYC).", "Together these used 2.7 vCPU-hours."]}}